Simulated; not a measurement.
{"formula": "AgBi2CuO2S2", "space_group": "P-4m2", "property": "refractive index and optical absorption", "method": {"name": "r²SCAN by independent particles, moved to HSE06's gap, without excitons, local fields, phonons or spin–orbit coupling", "program": "dft", "known_error": "In our tests on 54 crystals with direct gaps over 1.2 eV, it missed the refractive index measured below the gap by 3% on average, while Abbe numbers were about a quarter too high, and absorption near the edge was often only half the measured."}, "notes": ["If p, d or f levels of Bi form a band edge, spin–orbit coupling mixes them, which can shrink the spread between polarisations.", "The onsets share the error of HSE06's gap. In our tests on 56 compounds of Tl, Pb or Bi, HSE06 without spin–orbit coupling missed the measured gap by 0.5 eV on average, and was usually too wide.", "The remaining notes are on the crystal's structure and ground state.", "r²SCAN binds monovalent Cu in oxides too weakly against divalent Cu and the metal, by about 0.1 eV for each Cu atom in our test against measurement. So it makes Cu₂O unstable against CuO and Cu, though the real one is stable.", "The ground state's two gaps alone don't show whether spin–orbit coupling has inverted the bands.", "r²SCAN puts Cu's and Ag's filled d levels too high, so such a compound's gap is typically 0.6 to 1.1 eV too narrow, and can close.", "With spin–orbit coupling a gap in r²SCAN is usually too narrow, unless the bands are inverted, so it needn't be nearer the real one than the gap without."], "caution": "Some of these results are doubtful; see the notes after them.", "structure": {"cell": {"a": 3.895, "c": 8.968}, "sites": [["Ag", "1a", 0, 0, 0], ["Bi", "2g", 0, 0.5, 0.3595], ["Cu", "1b", 0.5, 0.5, 0], ["O", "1c", 0.5, 0.5, 0.5], ["O", "1d", 0, 0, 0.5], ["S", "2g", 0, 0.5, 0.8153]], "relaxed_in": "r²SCAN", "starting_structure": "a calculated one from the Open Quantum Materials Database"}, "values": {"refractive_index_at_long_wavelengths": 2.98, "electronic_permittivity": 8.9, "refractive_index_at_589_nm": 3.35, "refractive_index_at_589_nm_by_polarisation": {"across c": 3.38, "along c": 3.29}, "birefringence_at_long_wavelengths": 0.106, "birefringence_at_589_nm": 0.092, "abbe_number": null, "onset_of_direct_absorption_at_1_per_μm_eV": 1.72, "onset_above_band_gap_eV": 0.32, "onset_of_direct_absorption_at_10_per_μm_eV": 2.61, "direct_absorption_at_589_nm_per_μm": 3.3, "efficiency_of_an_ideal_solar_cell_0.5_μm_thick_by_direct_absorption_percent": 21.2}, "ground_state": {"method": "r²SCAN", "program": "dft", "energy_above_hull_meV_per_atom": 38, "magnetic_order": "none"}, "notes_on_the_results": {"notes": ["Every transition is moved up by 0.67 eV, which makes the least direct gap 1.66 eV, as in HSE06. The band gap in HSE06 is 1.40 eV, and without phonons nothing is absorbed between the two.", "The transition across r²SCAN's least direct gap, at Z, is allowed: its Kane energy 2|p|²/m is 1.17 eV, as a mean over polarisations (1.7 across c and 0.00 along c). That is summed over the 2 transitions within about 0.03 eV of the lowest.", "Some polarisation reaches 1 per μm at 1.69 eV, and at 2.27 eV all of them do, a spread of 0.58 eV. By axis, it is first reached at 1.69 eV across c and 2.27 eV along c.", "Up to 9 eV, the mean ε₂, smoothed by 0.1 eV, has a peak of 13 at 5.0 eV.", "Light of 589 nm lies above the direct gap, so the index there is the real part of a complex one, which we haven't tested and which can change fast with the wavelength. The mean index rises by 0.4687 from 656 to 486 nm, for an Abbe number of 5.0, which doesn't count, since the crystal absorbs at or near those wavelengths.", "Sunlight (AM1.5G) offers 32.8 mA/cm² above the band gap of 1.40 eV, of which a film 500 nm thick on a mirror, with no reflection at its front, absorbs 21.1 by direct transitions. With only the radiative loss of a perfect absorber with that gap, a film's efficiency would be 21.2%.", "Spin–orbit coupling, which is left out, narrows the least direct gap by 0.34 eV, and may move the onsets by as much. The absorption at 589 nm could then be much stronger. A solar cell's efficiency could be far from this one."]}, "run_times": {"this_property": ["HSE06 single point with band energies (8 atoms, 147 k-points, bands at 4 k-points): 46 s on 16 vCPUs (AMD EPYC).", "r²SCAN single point with independent-particle optics, 2 runs (8 atoms, 256 k-points): 21 s (1 k-point for the optics, 12 empty bands) and 3.3 min (28 empty bands, k·p interpolation between the k-points) on 4 vCPUs (AMD EPYC).", "Together these used 27 vCPU-minutes."]}}